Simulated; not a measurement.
{"formula": "RbNaInI3", "space_group": "P2_1/m", "property": "electric field gradients and quadrupole couplings", "method": {"name": "r²SCAN+rVV10", "program": "dft", "known_error": "In our tests on 74 crystals, 83 quadrupole couplings of various elements lay typically 10% from the measured ones, and within 25% four times in five, though small ones can be far off."}, "notes": ["The gradients are for atoms at rest. Vzz is the tensor's principal value of largest size. A coupling is the size of eQVzz/h, for the isotope's tabulated quadrupole moment Q (Stone, IAEA, INDC(NDS)-0833, 2021). A site's number counts its element's sites in the structure's order.", "Spin–orbit coupling is left out, which can move the gradients at and beside In and I. In our tests it moved some heavy elements' by next to nothing, and Bi's in Bi₂Se₃ by over half.", "The remaining notes are on the crystal's structure and ground state.", "The gap of a halide in r²SCAN+rVV10 is typically 25 to 35% too narrow, by our tests."], "caution": "Some of these results are doubtful; see the notes after them.", "structure": {"cell": {"a": 9.626, "b": 4.932, "c": 11.602, "beta": 114.39}, "sites": [["Rb", "2e", 0.1861, 0.25, 0.2545], ["Na", "2e", 0.1783, 0.25, 0.6426], ["In", "2e", 0.6116, 0.25, 0.0241], ["I", "2e", 0.1408, 0.25, 0.9108], ["I", "2e", 0.5433, 0.25, 0.7499], ["I", "2e", 0.8192, 0.25, 0.5144]], "relaxed_in": "r²SCAN+rVV10", "starting_structure": "a calculated one from the Alexandria database"}, "values": {"sites": {"Rb": {"Vzz_1e21_V_per_m2": 1.61, "asymmetry": 0.44, "isotope": "87Rb", "quadrupole_coupling_size_MHz": 5.21, "highest_NQR_line_MHz": 2.69}, "Na": {"Vzz_1e21_V_per_m2": -0.31, "asymmetry": 0.49, "isotope": "23Na", "quadrupole_coupling_size_MHz": 0.777, "highest_NQR_line_MHz": 0.404}, "In": {"Vzz_1e21_V_per_m2": -7.42, "asymmetry": 0.52, "isotope": "115In", "quadrupole_coupling_size_MHz": 139, "highest_NQR_line_MHz": 22.6}, "I1": {"Vzz_1e21_V_per_m2": -12.1, "asymmetry": 0.86, "Vzz_axis": "at 22° to its shortest bond (to Na)", "isotope": "127I", "quadrupole_coupling_size_MHz": 202, "highest_NQR_line_MHz": 54.6}, "I2": {"Vzz_1e21_V_per_m2": 20.3, "asymmetry": 0.6, "Vzz_axis": "towards a neighbouring In", "isotope": "127I", "quadrupole_coupling_size_MHz": 338, "highest_NQR_line_MHz": 95.6}, "I3": {"Vzz_1e21_V_per_m2": -6.46, "asymmetry": 0.1, "Vzz_axis": "towards a neighbouring Na", "isotope": "127I", "quadrupole_coupling_size_MHz": 107, "highest_NQR_line_MHz": 32.2}}}, "ground_state": {"method": "r²SCAN+rVV10", "program": "dft", "energy_above_hull_meV_per_atom": 65, "magnetic_order": "none"}, "notes_on_the_results": {"notes": ["By Löwdin's projections, I1's p orbital along the axis of Vzz holds 1.90 electrons, and the two across it 1.77 each on average; I2's p orbital along the axis of Vzz holds 1.68 electrons, and the two across it 1.89 each on average; I3's p orbital along the axis of Vzz holds 1.93 electrons, and the two across it 1.90 each on average. These counts move charge from anions to cations, so they compare only between sites with like neighbours, and to about 0.03 electron. In our tests such counts followed large changes of a gradient, but not always those of about 10%.", "Where the asymmetry is near 1, Vzz's sign and axis say little.", "The remaining notes are on the crystal's structure and ground state.", "The crystal's relaxation moved far from the starting structure."]}, "run_times": {"this_property": ["r²SCAN+rVV10 single point with electric field gradients (12 atoms, 96 k-points): 15 s on 16 vCPUs (Intel Xeon).", "r²SCAN+rVV10 single point (12 atoms, 96 k-points): 29 s on 16 vCPUs (Intel Xeon).", "Together these used 12 vCPU-minutes."]}}